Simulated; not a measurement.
{"formula": "YSi3", "space_group": "Cmcm", "property": "electric field gradients and quadrupole couplings", "method": {"name": "r²SCAN", "program": "dft", "known_error": "In our tests on 74 crystals, 83 quadrupole couplings of various elements lay typically 10% from the measured ones, and within 25% four times in five, though small ones can be far off."}, "notes": ["The gradients are for atoms at rest. Vzz is the tensor's principal value of largest size. A site's number counts its element's sites in the structure's order."], "caution": "Some of these results are doubtful; see the notes after them.", "structure": {"cell": {"a": 3.842, "b": 21.018, "c": 3.772}, "sites": [["Y", "4c", 0, 0.0859, 0.25], ["Si", "4c", 0, 0.4668, 0.25], ["Si", "4c", 0, 0.6933, 0.25], ["Si", "4c", 0, 0.8053, 0.25]], "relaxed_in": "r²SCAN", "starting_structure": "a calculated one from the Alexandria database"}, "values": {"sites": {"Y": {"Vzz_1e21_V_per_m2": -2.44, "asymmetry": 0.02}, "Si1": {"Vzz_1e21_V_per_m2": -1.66, "asymmetry": 0.19, "Vzz_axis": "along a"}, "Si2": {"Vzz_1e21_V_per_m2": -4.52, "asymmetry": 0.38, "Vzz_axis": "along b (towards a neighbouring Si)"}, "Si3": {"Vzz_1e21_V_per_m2": -4.23, "asymmetry": 0.44, "Vzz_axis": "along b (towards a neighbouring Si)"}}}, "ground_state": {"method": "r²SCAN", "program": "dft", "energy_above_hull_meV_per_atom": 142, "magnetic_order": "none"}, "notes_on_the_results": {"notes": ["By Löwdin's projections, Si1's p orbital along the axis of Vzz holds 1.10 electrons, and the two across it 0.94 each on average; Si2's p orbital along the axis of Vzz holds 1.00 electrons, and the two across it 0.86 each on average; Si3's p orbital along the axis of Vzz holds 0.99 electrons, and the two across it 0.86 each on average. These counts move charge from anions to cations, so they compare only between sites with like neighbours, and to about 0.03 electron. In our tests an imbalance of under 0.2 electron followed the gradient poorly.", "At Y, a coarser mesh of k-points may change the gradient by up to a quarter, or by 0.04 × 10²¹ V/m² where it is small."]}, "run_times": {"this_property": ["r²SCAN single point with electric field gradients, 2 runs (8 atoms): 8 s (1,248 k-points) and 12 s (2,700 k-points) on 16 vCPUs (AMD EPYC).", "r²SCAN single point (8 atoms, 640 k-points): 14 s on 4 vCPUs (AMD EPYC).", "Together these used 6.3 vCPU-minutes."]}}